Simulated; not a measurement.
{"formula": "CdPuO4", "space_group": "Cmmm", "property": "magnetic ordering temperature, exchange couplings and magnons", "method": {"name": "r²SCAN+U (U = 1 eV on Pu) fit to collinear orders' energies, with a classical Monte Carlo", "program": "The DFT code and UppASD 6.0.2", "known_error": "Our tests had too few crystals with such spins to give its error."}, "notes": ["The couplings are from the energies of collinear orders, with the relaxed crystal held. 18 runs were made, in cells of up to 24 atoms. The k-meshes have 30 to 72 points. The order's distortion, which is averaged out of the structure, is left out of these runs too. It lowers the calculated order, so the model can understate that order's stability and its ordering temperature.", "The Curie–Weiss temperature is much rougher than an ordering temperature, and can have the wrong sign where couplings compete.", "With the same couplings, quantum spins S would have mean-field and Curie–Weiss temperatures (S + 1)/S times as large as these classical ones.", "With a U the couplings and magnons may still be too strong. Classical spins order too low, which can hide that in the temperature.", "The remaining notes are on the crystal's structure and ground state.", "r²SCAN+U can choose the wrong magnetic order, or give one to a crystal that really has none."], "caution": "Some of these results are doubtful; see the notes after them.", "values": {"neel_temperature_K": null}, "structure": {"cell": {"a": 6.846, "b": 6.97, "c": 3.515}, "sites": [["Cd", "2a", 0, 0, 0], ["Pu", "2c", 0.5, 0, 0.5], ["O", "4h", 0.2237, 0, 0.5], ["O", "4i", 0, 0.3148, 0]], "relaxed_in": "r²SCAN+U (U = 1 eV on Pu)", "starting_structure": "a calculated one, made by putting other elements into a structure from the Materials Project or the Crystallography Open Database and relaxing it with the learned potential PET-OMat"}, "ground_state": {"method": "r²SCAN+U", "program": "dft", "energy_above_hull_meV_per_atom": 65, "magnetic_order": "antiferromagnetic"}, "notes_on_the_results": {"notes": ["Because of the f moments of Pu, none of the figures below is given as a value.", "They are fitted to E = −Σ J e·e over pairs of unit vectors, so a positive J favours parallel spins. There are 6 couplings, out to 7.0 Å, which take in those of longer bonds. Of the couplings, 1 is too small to tell from none, and taken as none. The fit misses the energies by 0.12 meV per spin, where those energies span 54 meV per spin. The spins are Pu 2.0 μB, by the orders' net moments. Spin–orbit coupling is left out, and the functional describes the f moments of Pu badly, so what follows may be far from the truth.", "The chief couplings in meV, each with the first atom's number of such neighbours and how their spins lie: Pu–Pu +26.0 (2 at 3.51 Å, parallel), +0.18 (4 at 4.89 Å, half opposed), −0.11 (8 at 6.02 Å, half opposed), −0.8 (2 at 6.85 Å, opposed), +1.6 (2 at 7.03 Å, parallel).", "All of one atom's couplings add up to: Pu +56.8 meV. In such a sum each counts as positive where it favours this order. In the model, parallel spins lie 1.7 meV per spin above this order, with the structure held.", "In the model this order is stable against every small turn, so no spiral, canting or other order lies lower.", "In a classical Monte Carlo (UppASD) it orders at 34 K, against 220 K in mean field. Its couplings of over a twentieth of the strongest join the spins only into chains. The Monte Carlo's figure then rests on what little holds the order together, and on the shape of the sample that was simulated, so it isn't given as a value. Whether and where the real crystal orders would also depend on quantum fluctuations and on the anisotropy, which is left out. The Curie–Weiss temperature is +207 K for these classical spins.", "Magnons, by UppASD's linear spin-wave theory without anisotropy: their band is 106 meV wide, and long waves travel at 5.7 km/s in the fastest direction. The long waves' speed in the slowest direction couldn't be settled.", "The remaining notes are on the crystal's structure and ground state.", "The ground state's moments on plutonium are the spins alone, without the orbital moments that spin–orbit coupling brings. The real moments on plutonium, and their order, may be quite different, or they may vanish.", "An order of the f orbitals strains the crystal by up to 0.6% and shifts atoms by up to 0.07 Å, which is averaged out in the structure that is given."]}, "run_times": {"this_property": ["r²SCAN+U single point, 18 runs (spin-polarised): from 26 s (12 atoms, 60 k-points) to 3.1 min (24 atoms, 30 k-points) on 4 vCPUs (Intel Xeon), summing to 24 min.", "UppASD, classical Heisenberg Monte Carlo temperature scan with the model's ground state and spin waves (2 spins and 18 couplings per cell, supercells of some thousands of spins): 21 s on 16 vCPUs (AMD EPYC).", "Together these used 1.7 vCPU-hours."]}}